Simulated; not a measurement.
{"formula": "Li4RhF7", "space_group": "F-43m", "property": "electric field gradients and quadrupole couplings", "method": {"name": "r²SCAN", "program": "dft", "known_error": "In our tests on 74 crystals, 83 quadrupole couplings of various elements lay typically 10% from the measured ones, and within 25% four times in five, though small ones can be far off."}, "notes": ["The gradients are for atoms at rest. Vzz is the tensor's principal value of largest size. A coupling is the size of eQVzz/h, for the isotope's tabulated quadrupole moment Q (Stone, IAEA, INDC(NDS)-0833, 2021). A site's number counts its element's sites in the structure's order.", "The remaining notes are on the crystal's structure and ground state.", "In our tests on compounds of Rh, Ir, Pd, Pt or Au with oxygen or a halogen, the gap in r²SCAN was typically 30 to 50% narrower than HSE06's, which may itself be too wide."], "values": {"sites": {"Li": {"Vzz_1e21_V_per_m2": 0.046, "asymmetry": 0.0, "Vzz_axis": "along ⟨111⟩ (towards a neighbouring F)", "isotope": "7Li", "quadrupole_coupling_size_MHz": 0.045, "highest_NQR_line_MHz": 0.022}, "Rh": {"Vzz_1e21_V_per_m2": 0.0}, "F1": {"Vzz_1e21_V_per_m2": 0.0}, "F2": {"Vzz_1e21_V_per_m2": 14.8, "asymmetry": 0.21}}}, "structure": {"cell": {"a": 8.324}, "sites": [["Li", "16e", 0.3729, 0.3729, 0.3729], ["Rh", "4a", 0, 0, 0], ["F", "4c", 0.25, 0.25, 0.25], ["F", "24f", 0.2399, 0, 0]], "relaxed_in": "r²SCAN", "starting_structure": "a calculated one, made by putting other elements into a structure from the Materials Project or the Crystallography Open Database and relaxing it with the learned potential PET-OMat"}, "ground_state": {"method": "r²SCAN", "program": "dft", "energy_above_hull_meV_per_atom": 36, "magnetic_order": "none"}, "notes_on_the_results": {"notes": ["Among the atoms of Li, Vzz lies along 4 different directions."]}, "run_times": {"this_property": ["r²SCAN single point with electric field gradients (12 atoms, 7×7×7 k-mesh): 9 s on 4 vCPUs (Intel Xeon)."]}}